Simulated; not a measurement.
{"step": "Mo((CH3)3CN)2(N(CH3)2)(NH)* → Mo((CH3)3CN)2(NH)* + N(CH3)2*", "face": "β-Mo₂N(001)", "about": "Part of a network of reactions for the thermal atomic layer deposition of Mo2N on itself. The slab was cut from the crystal at rev-vdW-DF2's lattice (a = 4.244, c = 7.987 Å), and is 10.3 Å thick, with its lowest 67% of atoms held and Mo and N outermost. In rev-vdW-DF2 it had the lowest surface energy of 12 endings with the film's own formula, of 8 low-index faces that aren't polar, each in its smallest cell. In rev-vdW-DF2's tests of this slab with Cl, CO and an adatom, a finer k-mesh than the energies' moved an energy of adsorption by up to 0.03 eV (1.3%), a wider cell (where the site was the same) by 0.01 eV (0.4%), and more held layers by 0.01 eV (0.6%), where the percentages are of those energies' mean size. In rev-vdW-DF2 3.5% of the bulk crystal's phonon modes are imaginary, down to 125i cm⁻¹, so it may distort, though this slab didn't. By that functional's static energies this ending would take up more N wherever the film is stable, so a lone fragment here binds to a face that would probably be partly covered. Vibrations are taken on a rigid slab, so by the reduced mass the stretch of a bond to one of its N, other than H's, can be a quarter or more too low. The film is taken to be this form of the crystal, though it may grow in another, or be amorphous.", "method": "Plane-wave PAW DFT in our DFT code. rev-vdW-DF2 made the structures and vibrations, from starts that learned potentials proposed, and r²SCAN+rVV10, optB88-vdW and RPBE are single points on those structures. optB88-vdW is close kin to rev-vdW-DF2, so their agreement shows little, and RPBE has no dispersion, so it binds large fragments too weakly. A star marks what is adsorbed. Each fragment is alone in its cell on a clean face, where a film that grows is crowded and rough. Energies are electronic, with no zero-point energy unless they say so. The slab is Mo108N54, with its lowest 108 atoms held, in a cell of 1.62 nm² by 27.5 Å, with a dipole correction. Its k-mesh is 2×2 shifted for structures and 2×2 shifted for energies, which are extrapolated from a Gaussian smearing of 0.2 eV. Each energy had a search for lower electronic states. rev-vdW-DF2's also tested for a magnet, and the other methods have spin only where it found one. Wavenumbers are with the slab held still, so by the reduced mass the stretch of a bond to one of its atoms is too low, by up to about half where that atom is much the lighter. Reactants and products are each at their lowest found, and apart, from runs that aren't among those timed here. Atoms count as bonded within 1.22 times the sum of their covalent radii plus 0.1 Å, and hollows of different stacking aren't told apart.", "search": "The learned potential PET-MAD began 18 scans and 40 guesses with the bonds half made, and refined the lowest, which it also tried at 24 other places. Another learned potential climbed from 32 copies of the lowest tops. DFT tried 2 of the lowest paths, and a lower one may exist. Moves between sites and conformers are taken to be faster than the step. One calculator jumped between all these structures, which is the likely cause of any warning on its trajectory's energy.", "known_errors": ["Against 15 barriers of small molecules on Ru, Rh, Ir and NiAl, derived from measurements (three are those of functionals that match molecular beams, one of them RPBE), the mean absolute error was 0.41 eV (46% of the mean size) in rev-vdW-DF2, 0.50 (55%) in r²SCAN+rVV10, 0.35 (39%) in optB88-vdW and 0.16 (18%) in RPBE. On average rev-vdW-DF2 put the 7 from the gas 0.56 eV (77%) too low, the 5 splittings on the surface 0.29 eV (31%) too low and the 3 recombinations 0.28 eV (22%) too high. In rev-vdW-DF2, 29 differences between them of over 0.2 eV (0.87 on average) were 58% off, and 86% had the right sign. So rev-vdW-DF2 missed our pass mark (0.2 eV and 25%, with differences under 50% off and 85% right in sign). RPBE met it. Trends between faces are barely tested. No measured case had a halogen, a precursor or a large ligand, or was on Mo or a silicide.", "In all 26 whole reactions that were checked against tabulated enthalpies (of metal halides, carbonyls and RuO₄), all four methods put the way from the gaseous precursor to the film too far uphill, by a mean 1.6 to 1.9 eV a molecule (47% to 57% of the mean size). Their spread doesn't show this error, and how it's shared among the steps is unknown.", "A random 162 steps were searched again on PET-MAD alone, about three times as hard and from another seed. In rev-vdW-DF2 its top was over 0.1 eV lower (about 14% of a typical barrier) in 24, and that much higher in 11. Only 10 of the lower ones were converged saddles that lead to the products, and those were at most 0.5 eV lower.", "As a test of the program alone, VASP made r²SCAN+rVV10 single points on the same structures for 1099 steps of smaller fragments without spin. Its barriers differed from our DFT code's by a mean 0.004 eV (0.6% of their mean size), and by at most 0.03."], "outcome": "The top is a saddle that was converged on DFT's forces, with a negative curvature along its mode. DFT relaxations from its two sides gave the structures before and after it. Those could stop at 0.05 eV/Å, so either may be a shelf and no true minimum.", "top_above_the_reactants_eV": {"rev-vdW-DF2": 0.87, "r²SCAN+rVV10": 0.86, "optB88-vdW": 0.86, "RPBE": 0.73, "range": "0.14 eV, 17% of their mean size (0.01 eV without RPBE)"}, "reaction_energy_eV": {"rev-vdW-DF2": 0.31, "r²SCAN+rVV10": 0.31, "optB88-vdW": 0.35, "RPBE": -0.03, "range": "0.38 eV, 152% of their mean size (0.04 eV without RPBE)", "signs": "too near zero to tell"}, "rates": {"about": "By transition-state theory, at kT/h over the highest in free energy of the top and the two sides, with no tunnelling, diffusion or count of equivalent paths. Where two fragments meet, a constant is per site, and is to be multiplied by both coverages. The adsorbate's atoms vibrate harmonically on a rigid slab, with imaginary modes and those under 50 cm⁻¹ raised to that, which understates the entropy of what is loosely bound.", "°C": [200, 300, 400], "forward": {"rev-vdW-DF2_zero_point_change_to_the_top_eV": -0.06, "rev-vdW-DF2_prefactor_over_the_top_at_300_°C_per_s": "1.4e+13", "log10_rate_constant_per_s": {"rev-vdW-DF2": [4.5, 6.0, 7.1], "r²SCAN+rVV10": [4.5, 6.0, 7.1], "optB88-vdW": [4.5, 6.1, 7.2], "RPBE": [5.9, 7.2, 8.1], "range": [1.4, 1.2, 1.0], "range_without_RPBE": [0.0, 0.1, 0.1]}}, "backward": {"rev-vdW-DF2_zero_point_change_to_the_top_eV": -0.06, "rev-vdW-DF2_prefactor_over_the_top_at_300_°C_per_s": "2.1e+12", "log10_rate_constant_per_s": {"rev-vdW-DF2": [7.0, 7.9, 8.6], "r²SCAN+rVV10": [7.0, 8.0, 8.7], "optB88-vdW": [7.5, 8.4, 9.0], "RPBE": [4.8, 6.1, 7.1], "range": [2.7, 2.3, 1.9], "range_without_RPBE": [0.5, 0.5, 0.4]}}}, "in_rev-vdW-DF2": {"apart": {"Mo((CH3)3CN)2(N(CH3)2)(NH)*": "Mo to 4 Mo; N to 1 Mo (×4)", "Mo((CH3)3CN)2(NH)*": "Mo to 4 Mo and 1 N; N to 1 Mo (×2); N to 2 Mo", "N(CH3)2*": "N to 2 Mo"}, "along_the_path": {"before": {"eV_against_the_top_on_the_structures_mesh": -0.76, "parting_Mo1–N34_Å": 2.27, "bonded": "Mo to 4 Mo; N to 1 Mo (×4)"}, "top": {"eV_against_the_top_on_the_structures_mesh": 0.0, "parting_Mo1–N34_Å": 3.5, "bonded": "Mo to 4 Mo; N to 1 Mo (×4); H to 1 Mo"}, "after": {"eV_against_the_top_on_the_structures_mesh": -0.26, "parting_Mo1–N34_Å": 3.99, "bonded": "Mo to 4 Mo; N to 1 Mo (×3); N to 2 Mo"}}, "at_the_top": {"bonds_to_the_slab_Å": {"Mo1–Mo(s)": [2.66, 2.73, 2.79, 3.27], "N15–Mo(s)": [2.02], "N29–Mo(s)": [2.0], "N34–Mo(s)": [2.12], "H38–Mo(s)": [2.15], "N39–Mo(s)": [2.0]}, "own_bonds_Å": {"C2–C6": 1.54, "C6–C7": 1.54, "C6–C11": 1.53, "Mo1–N15": 1.9, "C6–N15": 1.47, "C16–C20": 1.54, "C20–C21": 1.54, "C20–C25": 1.54, "Mo1–N29": 1.97, "C20–N29": 1.46, "C30–N34": 1.47, "N34–C35": 1.45, "Mo1–N39": 1.95}, "bader_charge_e": -1.73, "bader_charges_e": {"Mo1": 1.33, "C2": -0.01, "C6": 0.38, "C7": 0.01, "C11": 0.0, "N15": -1.1, "C16": 0.02, "C20": 0.39, "C21": -0.01, "C25": 0.02, "N29": -1.16, "C30": 0.31, "N34": -1.06, "C35": 0.32, "N39": -1.22}, "work_function_eV": {"clean": 4.16, "with_it": 3.24}, "d_band_centre_of_the_bonded_atoms_when_clean_eV": -0.32, "largest_move_of_a_slab_atom_Å": 0.22, "wavenumbers_cm-1": "134i 56 65 77 83 94 103 120 127 131 140 177 183 203 210 213 215 237 244 252 256 265 268 277 281 290 307 313 339 356 364 382 397 400 445 465 488 497 509 510 526 592 638 660 740 771 773 868 873 885 890 901 917 918 972 982 989 998 1000 1005 1007 1047 1078 1107 1145 1156 1173 1182 1187 1190 1195 1278 1286 1315 1323 1335 1344 1350 1377 1391 1402 1405 1412 1414 1422 1423 1427 1429 1433 1434 1441 1445 1452 1475 1481 2679 2746 2756 2803 2824 2846 2854 2864 2879 2931 2938 2957 2962 2966 2971 2997 2999 3005 3007 3008 3010 3014 3018 3041 3384", "structure_Å": "Mo1 0.00 0.00 1.76; C2 -3.61 -1.59 2.61; H3 -4.33 -1.42 1.78; H4 -4.23 -1.90 3.46; H5 -2.90 -2.40 2.39; C6 -2.86 -0.27 2.88; C7 -2.11 -0.40 4.22; H8 -1.38 -1.23 4.17; H9 -1.58 0.54 4.45; H10 -2.81 -0.61 5.04; C11 -3.85 0.89 2.97; H12 -3.33 1.84 3.14; H13 -4.59 0.75 3.77; H14 -4.42 0.97 2.01; N15 -1.90 -0.02 1.81; C16 -0.55 3.67 3.22; H17 -0.83 4.21 2.30; H18 -1.38 2.99 3.48; H19 -0.43 4.41 4.03; C20 0.74 2.87 2.99; C21 1.87 3.84 2.62; H22 2.81 3.31 2.40; H23 2.07 4.56 3.43; H24 1.54 4.45 1.74; C25 1.13 2.12 4.27; H26 1.30 2.82 5.11; H27 0.34 1.42 4.57; H28 2.06 1.54 4.11; N29 0.51 1.90 1.92; C30 3.40 -1.38 2.62; H31 2.86 -1.05 3.53; H32 4.41 -1.71 2.94; H33 2.86 -2.25 2.21; N34 3.48 -0.30 1.63; C35 4.30 0.75 2.20; H36 5.39 0.54 2.14; H37 4.07 0.92 3.28; H38 4.09 1.77 1.76; N39 0.44 -1.90 1.90; H40 0.60 -2.59 2.64; Mo(s) -1.78 -0.02 -0.21; Mo(s) 2.57 -0.04 -0.26; Mo(s) 0.35 -2.05 -0.09; Mo(s) 0.39 1.97 -0.08; Mo(s) 4.67 2.12 -0.28"}}, "notes": ["Whatever has over nine atoms other than H is in a wider cell than the rest. Each energy is taken against its own cell's clean slab."], "doubts": ["Some of these results are doubtful; see the notes after them."], "notes_on_the_results": {"doubts": ["Mo((CH3)3CN)2(N(CH3)2)(NH)* had the program's warning on its electronic state: density in vacuum.", "The top had the program's warning on its electronic state: density in vacuum."]}, "run_times": ["a search for a fragment's poses with the learned potential PET-MAD (202 atoms): 3,079 s on 16 vCPUs (Intel Xeon).", "a search for a step's saddles with the learned potential PET-MAD (202 atoms): 3,549 s on 16 vCPUs (AMD EPYC).", "rev-vdW-DF2 search for a saddle and its ends in our DFT code, with the learned potential PET-MAD choosing the steps, 2 runs (202 atoms): 2,080 to 2,123 s each on 16 vCPUs (AMD EPYC).", "rev-vdW-DF2 relaxation of a slab in our DFT code (162 atoms): 446 s on 16 vCPUs (Intel Xeon).", "rev-vdW-DF2 single point on a slab in our DFT code, with a search for lower electronic states, 3 runs (162 to 202 atoms): 73 to 2,267 s each on 16 vCPUs (AMD EPYC, Intel Xeon).", "r²SCAN+rVV10 single point on a slab in our DFT code, with a search for lower electronic states, 2 runs (162 to 202 atoms): 229 to 318 s each on 16 vCPUs (AMD EPYC).", "optB88-vdW single point on a slab in our DFT code, with a search for lower electronic states, 2 runs (162 to 202 atoms): 88 to 127 s each on 16 vCPUs (AMD EPYC, Intel Xeon).", "RPBE single point on a slab in our DFT code, with a search for lower electronic states, 2 runs (162 to 202 atoms): 68 to 215 s each on 16 vCPUs (AMD EPYC, Intel Xeon).", "searches for saddles and their ends with a learned potential, and not DFT (202 atoms): 40 s on one shared H100.", "rev-vdW-DF2 force constants of an adsorbate by finite differences in our DFT code, 7 runs (202 atoms): 1,594 to 11,088 s each on 16 vCPUs (AMD EPYC, Intel Xeon)."]}